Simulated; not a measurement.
{"formula": "Li2Ni2PdO6", "space_group": "C2/m", "property": "electric field gradients and quadrupole couplings", "method": {"name": "r²SCAN+U (U = 2.4 eV on Ni)", "program": "our DFT code", "known_error": "In our tests on 74 crystals, none a known magnet or with a U, 83 quadrupole couplings lay typically 10% from the measured ones, but small ones can be far off, and in four salts with nearly degenerate d orbitals Fe's Mössbauer splittings were mostly 1.6 to 3 times too large."}, "notes": ["The gradients are for atoms at rest. Vzz is the tensor's principal value of largest size. A coupling is the size of eQVzz/h, for the isotope's tabulated quadrupole moment Q (Stone, IAEA, INDC(NDS)-0833, 2021). A site's number counts its element's sites in the structure's order.", "The gradient at Ni is less sure than the known error says. In our repeats of gradients over 0.3 × 10²¹ V/m² that passed our other checks, our DFT code's and VASP's sizes differed by over a quarter at 17 of 48 sites of Ni and 12 of 44 of Ir, against 4% of all others.", "The gradients are those of the magnetic state, whose order, uneven filling of the orbitals or slight distortion can give a site a gradient or an asymmetry that the structure's symmetry forbids. Where it makes a site's atoms differ, the largest is given. An NQR line leaves out the hyperfine field of that order, which would split it.", "The remaining notes are on the crystal's structure and ground state.", "In our tests on oxides, the gap in r²SCAN with a U missed measured ones by 0.5 eV on average, and was about as often too wide as too narrow.", "r²SCAN+U can choose the wrong magnetic order, or give one to a crystal that really has none."], "caution": "Some of these results are doubtful; see the notes after them.", "structure": {"cell": {"a": 5.171, "b": 8.571, "c": 5.127, "beta": 110.41}, "sites": [["Li", "4g", 0, 0.1809, 0], ["Ni", "4h", 0, 0.3364, 0.5], ["Pd", "2c", 0, 0, 0.5], ["O", "4i", 0.2645, 0, 0.2946], ["O", "8j", 0.2179, 0.1783, 0.7212]], "relaxed_in": "r²SCAN+U (U = 2.4 eV on Ni)", "starting_structure": "a calculated one from the Alexandria database"}, "values": {"sites": {"Li": {"Vzz_1e21_V_per_m2": -0.098, "asymmetry": 0.0, "Vzz_axis": "at 80° to its shortest bond (to O)", "isotope": "7Li", "quadrupole_coupling_size_MHz": 0.095, "highest_NQR_line_MHz": 0.048}, "Ni": {"Vzz_1e21_V_per_m2": -4.05, "asymmetry": 0.28, "isotope": "61Ni", "quadrupole_coupling_size_MHz": 15.9, "highest_NQR_line_MHz": 8.04}, "Pd": {"Vzz_1e21_V_per_m2": null}, "O1": {"Vzz_1e21_V_per_m2": 5.0, "asymmetry": 0.68, "isotope": "17O", "quadrupole_coupling_size_MHz": 3.09, "highest_NQR_line_MHz": 0.863}, "O2": {"Vzz_1e21_V_per_m2": -8.18, "asymmetry": 0.6, "isotope": "17O", "quadrupole_coupling_size_MHz": 5.06, "highest_NQR_line_MHz": 1.43}}}, "ground_state": {"method": "r²SCAN+U", "program": "our DFT code", "energy_above_hull_meV_per_atom": 39, "magnetic_order": "antiferromagnetic"}, "notes_on_the_results": {"notes": ["In 10²¹ V/m², Vzz comes out as +1.13 (asymmetry 0.88) at Pd. That isn't given as a value, since it's what is left of large parts that cancel, on which our codes have disagreed.", "Where the asymmetry is near 1, Vzz's sign and axis say little.", "The remaining notes are on the crystal's structure and ground state.", "The electrons with a U may settle in several states, and this is the lowest that a search found in this cell."]}, "run_times": {"this_property": ["Our DFT code, r²SCAN+U single point with electric field gradients (22 atoms, 180 k-points, spin-polarised): 46 s on 16 vCPUs (Intel Xeon)."]}}